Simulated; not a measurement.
{"formula": "Sr2PdAuIn4", "space_group": "Amm2", "property": "relaxed structure and formation energy", "method": {"name": "r²SCAN", "program": "dft", "known_error": "On alloys and other crystals with few anions or none in our tests, it missed measured formation enthalpies by 0.05 eV per atom and volumes by 1.5% on average. Its competing phases and elements may have used one too. Put on one zero, their energies agreed within 0.13 meV per atom in nine of ten, but about one magnetic run in fifty ended in another state."}, "notes": ["A learned potential took the relaxation's first steps, and DFT finished it. No distortion of lower symmetry was looked for, except any that an order of spins or orbitals brings, so the crystal may be unstable against one.", "The values with spin–orbit coupling rest on a further run, with no atom moved. All the others leave it out.", "The hull is built from a list of measured and predicted phases of these elements, in the same method. Most of those were relaxed by a learned potential and then loosely by DFT, which in a few left the potential's cell as it was.", "In our tests the cohesive energies of 22 transition metals missed by 0.4 eV per atom on average, and a compound carries its elements' errors in proportion.", "The states at the Fermi level are averaged over about 0.1 eV.", "A label such as Sr1 counts that element's sites, in the structure's order.", "The formation energy is relative to fcc Sr (ferromagnetic in r²SCAN, unlike the real metal; the moments lower that metal by about 8 meV per Sr atom), fcc Pd (ferromagnetic in r²SCAN, unlike the real metal; the moments lower that metal by about 10 meV per Pd atom), fcc Au and tetragonal In.", "Our list of phases has no other structure of this formula, so none was compared."], "structure": {"cell": {"a": 7.871, "b": 4.593, "c": 11.173}, "sites": [["Sr", "2a", 0, 0, 0], ["Sr", "2b", 0.5, 0, 0.1273], ["Pd", "2a", 0, 0, 0.2793], ["Au", "2b", 0.5, 0, 0.8435], ["In", "4c", 0.1916, 0, 0.711], ["In", "4c", 0.2996, 0, 0.4134]], "relaxed_in": "r²SCAN", "before_relaxation": {"source": "a calculated one from the Open Quantum Materials Database", "space_group": "Amm2", "cell": {"a": 8.007, "b": 4.602, "c": 11.146}, "sites": [["Sr", "2a", 0, 0, 0], ["Sr", "2b", 0.5, 0, 0.126], ["Pd", "2a", 0, 0, 0.2805], ["Au", "2b", 0.5, 0, 0.8411], ["In", "4c", 0.1921, 0, 0.7092], ["In", "4c", 0.2988, 0, 0.4145]]}}, "values": {"formation_energy_eV_per_atom": -0.665, "energy_above_hull_meV_per_atom": 4, "cohesive_energy_eV_per_atom": 3.25, "band_gap_eV": 0.0, "states_at_fermi_level_per_eV_per_atom": 0.38, "unenhanced_sommerfeld_coefficient_mJ_per_K2_per_mol_of_atoms": 0.89, "density_g_per_cm3": 7.71, "volume_Å3_per_atom": 25.24, "magnetic_order": "none", "formation_energy_with_spin_orbit_eV_per_atom": -0.673, "band_gap_with_spin_orbit_eV": 0.0, "states_at_fermi_level_with_spin_orbit_per_eV_per_atom": 0.38, "dimensions_of_bonding": 3, "is_polar": true, "nearest_neighbours_Å": {"Pd–In": 2.79, "Au–In": 2.84, "Sr–Pd": 3.12, "Sr–Au": 3.17}, "neighbours": {"Sr1": "3 Pd (1 at 3.12 and 2 at 3.37 Å) and 10 In (4 at 3.43, 2 at 3.56 and 4 at 3.62 Å)", "Sr2": "3 Au (1 at 3.17 and 2 at 3.33 Å) and 10 In (4 at 3.47, 2 at 3.56 and 4 at 3.67 Å)", "Pd": "6 In (2 at 2.79 and 4 at 2.85 Å) and 3 Sr (1 at 3.12 and 2 at 3.37 Å)", "Au": "6 In (2 at 2.84 and 4 at 2.89 Å) and 3 Sr (1 at 3.17 and 2 at 3.33 Å)", "In1": "1 Au at 2.84 Å, 2 Pd at 2.85 Å, 4 In (1 at 3.02, 2 at 3.33 and 1 at 3.43 Å) and 5 Sr (2 at 3.47, 1 at 3.56 and 2 at 3.62 Å)", "In2": "1 Pd at 2.79 Å, 2 Au at 2.89 Å, 4 In (1 at 3.15, 2 at 3.33 and 1 at 3.43 Å) and 5 Sr (2 at 3.43, 1 at 3.56 and 2 at 3.67 Å)"}, "lowest_mixture_of_other_formulas": [{"formula": "SrPdIn2", "space_group": "Cmcm", "share_of_atoms": 0.5, "formation_energy_eV_per_atom": -0.697, "structure_is_from": "the Materials Project"}, {"formula": "Sr2Au3In4", "space_group": "P-62m", "share_of_atoms": 0.375, "formation_energy_eV_per_atom": -0.649, "structure_is_from": "the Materials Project"}, {"formula": "SrIn2", "space_group": "P6_3/mmc", "share_of_atoms": 0.125, "formation_energy_eV_per_atom": -0.621, "structure_is_from": "the Materials Project"}], "energy_above_that_mixture_meV_per_atom": 4}, "notes_on_the_results": {"notes": ["The relaxed crystal is itself among the listed phases, one from OQMD.", "No moments survive from a start with parallel spins."]}, "run_times": {"relaxation_and_ground_state": ["The learned potential PET-MAD, first guess at the structure, which DFT may not use (8 atoms): 13 s on 4 vCPUs (Intel Xeon).", "r²SCAN single point, 4 runs (8 atoms): from 18 s (48 k-points, spin-polarised) to 41 s (480 k-points) on 4 vCPUs, summing to 1.8 min.", "r²SCAN relaxation, 2 runs (8 atoms): 20 s (240 k-points, 6 steps) and 25 s (480 k-points, 5 steps) on 16 vCPUs (AMD EPYC).", "r²SCAN single point with band energies (8 atoms, 240 k-points, bands at 172 k-points): 22 s on 16 vCPUs (AMD EPYC).", "r²SCAN single point with density of states (8 atoms, 108 k-points, 864-point k-mesh for the density of states): 19 s on 16 vCPUs (AMD EPYC).", "r²SCAN+SOC single point with density of states (8 atoms, 108 k-points, 864-point k-mesh for the density of states): 44 s on 16 vCPUs (AMD EPYC).", "Together these used 43 vCPU-minutes."]}}